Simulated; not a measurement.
{"formula": "Y2MgNi2", "space_group": "P4/mbm", "property": "relaxed structure and formation energy", "method": {"name": "r²SCAN", "program": "dft", "known_error": "On alloys and other crystals with few anions or none in our tests, it missed measured formation enthalpies by 0.05 eV per atom and volumes by 1.5% on average. Its competing phases and elements may have used any of our builds. Put on one zero, their energies agreed within 0.13 meV per atom in nine of ten, but about one magnetic run in fifty ended in another state."}, "notes": ["A learned potential took the relaxation's first steps, and DFT finished it. No distortion of lower symmetry was looked for, except any that an order of spins or orbitals brings, so the crystal may be unstable against one.", "The hull is built from a list of measured and predicted phases of these elements, in the same method. Most of those were relaxed by a learned potential and then loosely by DFT, which in a few left the potential's cell as it was.", "In our tests the cohesive energies of 22 transition metals missed by 0.4 eV per atom on average, and a compound carries its elements' errors in proportion.", "The states at the Fermi level are averaged over about 0.1 eV.", "The formation energy is relative to hcp Y (ferromagnetic in r²SCAN, unlike the real metal; the moments lower that metal by about 40 meV per Y atom), hcp Mg and ferromagnetic fcc Ni.", "Our list of phases has no other structure of this formula, so none was compared.", "The relaxed crystal is itself among the listed phases, one from the Materials Project."], "structure": {"cell": {"a": 7.335, "c": 3.754}, "sites": [["Y", "4g", 0.1755, 0.6755, 0], ["Mg", "2b", 0, 0, 0.5], ["Ni", "4h", 0.3834, 0.8834, 0.5]], "relaxed_in": "r²SCAN", "before_relaxation": {"source": "a calculated one from the Materials Project", "space_group": "P4/mbm", "cell": {"a": 7.336, "c": 3.746}, "sites": [["Y", "4g", 0.1753, 0.6753, 0], ["Mg", "2b", 0, 0, 0.5], ["Ni", "4h", 0.3835, 0.8835, 0.5]]}}, "values": {"formation_energy_eV_per_atom": -0.318, "energy_above_hull_meV_per_atom": 5, "cohesive_energy_eV_per_atom": 4.17, "band_gap_eV": 0.0, "states_at_fermi_level_per_eV_per_atom": 0.72, "unenhanced_sommerfeld_coefficient_mJ_per_K2_per_mol_of_atoms": 1.7, "density_g_per_cm3": 5.25, "volume_Å3_per_atom": 20.2, "magnetic_order": "none", "dimensions_of_bonding": 3, "is_polar": false, "nearest_neighbours_Å": {"Ni–Ni": 2.42, "Y–Ni": 2.86, "Mg–Ni": 2.94}, "neighbours": {"Y": "6 Ni (2 at 2.86 and 4 at 2.88 Å), 4 Mg at 3.29 Å and 1 Y at 3.64 Å", "Mg": "4 Ni at 2.94 Å and 8 Y at 3.29 Å", "Ni": "1 Ni at 2.42 Å, 6 Y (2 at 2.86 and 4 at 2.88 Å) and 2 Mg at 2.94 Å"}, "shortest_distances_of_other_pairs_Å": {"Mg–Mg": 3.75}, "lowest_mixture_of_other_formulas": [{"formula": "YMgNi", "space_group": "Cmcm", "share_of_atoms": 0.6, "formation_energy_eV_per_atom": -0.289, "structure_is_by_analogy": true}, {"formula": "YNi", "space_group": "Pnma", "share_of_atoms": 0.4, "formation_energy_eV_per_atom": -0.374, "structure_is_from": "the Materials Project"}], "energy_above_that_mixture_meV_per_atom": 5}, "notes_on_the_results": {"notes": ["No lower state came from starting with parallel or opposed spins."]}, "run_times": {"relaxation_and_ground_state": ["r²SCAN single point, 12 runs: from 6 s (10 atoms, 48 k-points, spin-polarised) to 63 s (10 atoms, 160 k-points, spin-polarised, light settings) on 4 vCPUs, summing to 5.3 min.", "r²SCAN relaxation (10 atoms, 180 k-points, 6 steps): 35 s on 4 vCPUs (Intel Xeon Platinum 8175M).", "r²SCAN single point with band energies (10 atoms, 216 k-points, bands at 127 k-points): 17 s on 4 vCPUs (AMD EPYC 9R45).", "Together these used 25 vCPU-minutes."]}}